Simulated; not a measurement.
{"formula": "C20H24N2O10", "space_group": "P-1", "property": "orbital make-up of the electronic states", "method": {"name": "r²SCAN+rVV10, with Löwdin's projections of the states", "program": "our DFT code", "known_error": "In our tests on 61 crystals, our DFT code and VASP agreed within 0.05 eV on a centre and 1 point on a share nine times in ten, but another choice of orbitals often changes a share by 10 to 60% of itself, and typically moves a centre by 0.1 eV, or by 0.3 for an early metal's d and 0.7 for a metal's p."}, "notes": ["Our DFT code projects the states on free atoms' orbitals, made orthogonal by Löwdin's method, and our own script averages over energy, so counts and shares are approximate.", "A shell's centre is the mean energy of the middle 80% of its filled states, over all its element's atoms, and its marks are the means around their 10% and 90% points. Its count includes its share of the bonds, so a formally empty shell has one too.", "Energies are from the valence-band top, and states are counted down to −12 eV. A shell may have gaps between its marks, so its centre is a mean and needn't be a level. Weight in a distant band can pull a mark far out, and the centre too.", "The shares of the highest filled and the lowest empty state are means over any states that are degenerate with them. Those within 0.3 eV can differ, since a flatter band nearby can outweigh that state.", "The rest of the states lies in shells that aren't named, such as most elements' outer s, or in no orbital, as between the atoms.", "The remaining notes are on the crystal's structure and ground state.", "In a crystal of molecules, the gap in r²SCAN+rVV10 was typically 35 to 45% narrower than by G₀W₀ in our tests."], "caution": "Some of these results are doubtful; see the notes after them.", "values": {"filled_shells": {"C 2p": {"electrons_per_atom": 2.6, "centre_eV": -5.18, "lower_mark_eV": -9.7, "upper_mark_eV": -1.3}, "H 1s": {"electrons_per_atom": 0.6, "centre_eV": -6.27, "lower_mark_eV": -10.2, "upper_mark_eV": -3.4}, "O 2p": {"electrons_per_atom": 4.8, "centre_eV": -3.58, "lower_mark_eV": -8.0, "upper_mark_eV": -1.0}, "N 2p": {"electrons_per_atom": 3.7, "centre_eV": -7.38, "lower_mark_eV": -10.9, "upper_mark_eV": -3.3}}, "shares_within_0.3_eV_of_the_valence_band_top_percent": {"C 2p": 89, "O 2p": 10, "the rest": 1}, "shares_within_0.3_eV_of_the_conduction_band_bottom_percent": {"C 2p": 79, "O 2p": 18, "the rest": 3}, "shares_of_the_highest_filled_state_percent": {"C 2p": 88, "O 2p": 12, "the rest": 1}, "shares_of_the_lowest_empty_state_percent": {"C 2p": 78, "O 2p": 19, "the rest": 3}}, "structure": {"cell": {"a": 5.902, "b": 8.121, "c": 9.7, "alpha": 91.96, "beta": 95.1, "gamma": 89.95}, "sites": [["C", "2i", 0.0251, 0.2836, 0.1135], ["C", "2i", 0.0737, 0.8088, 0.1481], ["C", "2i", 0.065, 0.2792, 0.9714], ["C", "2i", 0.1756, 0.3754, 0.2053], ["C", "2i", 0.1643, 0.7957, 0.8183], ["C", "2i", 0.2502, 0.3662, 0.9314], ["C", "2i", 0.2835, 0.0766, 0.4682], ["C", "2i", 0.3615, 0.457, 0.1636], ["C", "2i", 0.4032, 0.455, 0.024], ["C", "2i", 0.4163, 0.1041, 0.6071], ["H", "2i", 0.1421, 0.3844, 0.313], ["H", "2i", 0.1991, 0.5505, 0.5959], ["H", "2i", 0.1722, 0.9693, 0.4674], ["H", "2i", 0.1819, 0.1849, 0.4429], ["H", "2i", 0.2569, 0.9204, -0.0062], ["H", "2i", 0.2681, 0.3633, 0.8213], ["H", "2i", 0.3461, 0.0123, 0.2632], ["H", "2i", 0.3406, 0.5393, 0.4728], ["H", "2i", 0.2993, 0.1229, 0.6868], ["H", "2i", 0.4719, 0.5234, 0.2415], ["H", "2i", 0.4699, 0.7899, 0.3913], ["H", "2i", 0.4524, 0.8609, 0.6566], ["O", "2i", 0.0445, 0.7753, 0.2683], ["O", "2i", 0.1931, 0.7562, 0.6959], ["O", "2i", 0.2162, 0.921, 0.1199], ["O", "2i", 0.2776, 0.4713, 0.5396], ["O", "2i", 0.2938, 0.9059, 0.8835], ["N", "2i", 0.4392, 0.0416, 0.3584]], "relaxed_in": "r²SCAN+rVV10", "starting_structure": "a measured one from the Crystallography Open Database"}, "ground_state": {"method": "r²SCAN+rVV10", "program": "our DFT code", "energy_above_hull_meV_per_atom": 153, "magnetic_order": "none"}, "notes_on_the_results": {"notes": ["What a shell has below the lowest energy that is counted, as in the 2s bands of N, O and F, is left out, so its count can be short. That limit may run through a band here, so the marks and centres of H 1s and N 2p may depend on it.", "The remaining notes are on the crystal's structure and ground state.", "The crystal's relaxation moved far from the starting structure.", "Its volume ends 7% smaller than in the measured structure from which it began. The calculation leaves out thermal and zero-point expansion."]}, "run_times": {"this_property": ["Our DFT code, r²SCAN+rVV10 single point with density of states (56 atoms, 45 k-points, 420-point k-mesh for the density of states): 84 s on 16 vCPUs (AMD EPYC)."]}}